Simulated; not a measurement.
{"material": "amorphous Ti₀.₉Al₀.₁O₁.₁₉N₀.₅₁ on GaN", "family": "amorphous insulators on GaN and silicon carbide", "design": {"channel": "GaN", "host": "Ti", "guest": "Al", "share": 0.1, "nitrogen": 0.3}, "what": "one periodic stack of amorphous Ti₀.₉Al₀.₁O₁.₁₉N₀.₅₁ and GaN(0001), with two interfaces", "formula": "Al4Ga120Ti39H18N144O57", "method": "Quenched from the melt with the learned potential PET-MAD, and partly relaxed in r²SCAN with the channel's inner planes held. The barriers use this stack's line-up, HSE06 edges for the channel, and dielectric-dependent PBE0 edges for the vibrating glass. The channel is two mirrored halves, whose backs are capped with hydrogen and face each other across a gap.", "check_against_measurements": {"summary": "Barriers for holes were compared with 18 photoemission values from three groups, mostly of simple oxides on GaN. A change of insulator within one group's values was 0.63 eV off, against 1.03 eV for predicting no change, but among the metal oxides alone it was hardly better than predicting no change. Barriers for electrons failed the same check (1.6 eV off, no better than no change), and oxynitrides, the interface's own dipole and the other properties are unchecked.", "properties": {"barrier for holes": {"bar": "missed, with an error in a change of 0.63 eV, where 0.5 was allowed and predicting no change gives 1.03", "least_change_taken_as_resolved": "0.65 eV"}}, "failed": {"barrier for electrons": "an error in a change of 1.63 eV, against a bar of 0.50 and 1.60 for predicting no change"}}, "known_limit": "Against 12 measured cases on GaN and SiC, ten of this method's conduction edges were within about 0.8 eV, as often high as low. MgO's was about 3 eV too low, and that of an oxide of Al and Ti 1.5 eV too high. So a change in the barrier for electrons between insulators was no better than predicting none.", "caveats": ["By our own rule, a cell is partly crystallised if its cations' strongest Bragg peak is over half a perfect crystal's. Glassy ones have 0.15 to 0.4 of it, and some lie between.", "The hybrid's gaps of these glasses can miss those of real films by about 2 eV either way. Silica's is 9.9 eV against a measured 8.9 (Afanas'ev and Stesmans, 2000), and MgO's barriers on GaN are 2.3 eV for holes and 0.1 for electrons, against a measured 1.2 and 2.8 (Supardan and colleagues, 2019)."], "why_null": "On GaN, this method put the conduction edge about 3 eV too low for MgO, and 1.5 eV too high for an oxide of Al and Ti, so it gives no barrier for electrons for insulators like those.", "against_photoemission": "This very pair wasn't compared. In the check's TiO₂ on GaN, the insulator's conduction edge over the channel's valence edge is 0.53 eV above one group's measured value, and the barrier for holes is 0.34 eV above one group's measured value. Nitrogen moves the valence edge, and this design may miss by another amount.", "quench_ps": 13.8, "partly_crystallised": false, "strongest_bragg_peak_of_the_cations": 0.3, "barriers_ev": {"electrons": null, "holes": -0.04}, "r2scan_gap_at_one_k_point_ev": 2.126, "largest_force_left_ev_angstrom": 0.062, "structure_from_learned_potential": {"lattice_angstrom": [[9.567, 5.524, 0.0], [-9.567, 5.524, 0.0], [0.0, 0.0, 44.205]], "sites_fractional": [["Ga", 0.0007, 0.4981, 0.6361], ["Ga", 0.1624, 0.8263, 0.6326], ["Ga", 0.997, 0.994, 0.6343], ["Ga", 0.166, 0.332, 0.638], ["Ga", 0.3254, 0.6622, 0.6316], ["Ga", 0.3295, 0.159, 0.6335], ["Ga", 0.4971, 0.4944, 0.6351], ["Ga", 0.6638, 0.8261, 0.6318], ["Ga", 0.5019, 0.9964, 0.6331], ["Ga", 0.6684, 0.3269, 0.6389], ["Ga", 0.8285, 0.6589, 0.6353], ["Ga", 0.8336, 0.1644, 0.6373], ["N", 0.1604, 0.6612, 0.618], ["N", 0.3334, 0.9948, 0.6198], ["N", 0.1641, 0.1636, 0.6211], ["N", 0.3313, 0.4958, 0.6206], ["N", 0.4979, 0.828, 0.619], ["N", 0.5002, 0.3272, 0.622], ["N", 0.663, 0.6592, 0.6194], ["N", 0.8315, 0.9971, 0.6209], ["N", 0.6688, 0.165, 0.6207], ["N", 0.8298, 0.4929, 0.6215], ["N", 0.9932, 0.8266, 0.6198], ["N", 0.9992, 0.3296, 0.6215], ["Ga", 0.1651, 0.6654, 0.5749], ["Ga", 0.3336, 0.9993, 0.5756], ["Ga", 0.1663, 0.1671, 0.5764], ["Ga", 0.3329, 0.4986, 0.5763], ["Ga", 0.4997, 0.8329, 0.5751], ["Ga", 0.5012, 0.3328, 0.5768], ["Ga", 0.6665, 0.6652, 0.5756], ["Ga", 0.8335, 0.0008, 0.5761], ["Ga", 0.668, 0.1677, 0.5765], ["Ga", 0.8328, 0.4985, 0.577], ["Ga", 0.9984, 0.8321, 0.5758], ["Ga", 0.0001, 0.3331, 0.5771], ["N", 0.0, 0.5, 0.5615], ["N", 0.1667, 0.8333, 0.5615], ["N", 0.0, 0.0, 0.5615], ["N", 0.1667, 0.3333, 0.5615], ["N", 0.3333, 0.6667, 0.5615], ["N", 0.3333, 0.1667, 0.5615], ["N", 0.5, 0.5, 0.5615], ["N", 0.6667, 0.8333, 0.5615], ["N", 0.5, 0.0, 0.5615], ["N", 0.6667, 0.3333, 0.5615], ["N", 0.8333, 0.6667, 0.5615], ["N", 0.8333, 0.1667, 0.5615], ["Ga", 0.0, 0.5, 0.5172], ["Ga", 0.1667, 0.8333, 0.5172], ["Ga", 0.0, 0.0, 0.5172], ["Ga", 0.1667, 0.3333, 0.5172], ["Ga", 0.3333, 0.6667, 0.5172], ["Ga", 0.3333, 0.1667, 0.5172], ["Ga", 0.5, 0.5, 0.5172], ["Ga", 0.6667, 0.8333, 0.5172], ["Ga", 0.5, 0.0, 0.5172], ["Ga", 0.6667, 0.3333, 0.5172], ["Ga", 0.8333, 0.6667, 0.5172], ["Ga", 0.8333, 0.1667, 0.5172], ["N", 0.1667, 0.6667, 0.5027], ["N", 0.3333, 1.0, 0.5027], ["N", 0.1667, 0.1667, 0.5027], ["N", 0.3333, 0.5, 0.5027], ["N", 0.5, 0.8333, 0.5027], ["N", 0.5, 0.3333, 0.5027], ["N", 0.6667, 0.6667, 0.5027], ["N", 0.8333, 1.0, 0.5027], ["N", 0.6667, 0.1667, 0.5027], ["N", 0.8333, 0.5, 0.5027], ["N", 0.0, 0.8333, 0.5027], ["N", 1.0, 0.3333, 0.5027], ["Ga", 0.1667, 0.6667, 0.4585], ["Ga", 0.3333, 1.0, 0.4585], ["Ga", 0.1667, 0.1667, 0.4585], ["Ga", 0.3333, 0.5, 0.4585], ["Ga", 0.5, 0.8333, 0.4585], ["Ga", 0.5, 0.3333, 0.4585], ["Ga", 0.6667, 0.6667, 0.4585], ["Ga", 0.8333, 1.0, 0.4585], ["Ga", 0.6667, 0.1667, 0.4585], ["Ga", 0.8333, 0.5, 0.4585], ["Ga", 0.0, 0.8333, 0.4585], ["Ga", 1.0, 0.3333, 0.4585], ["N", 0.0, 0.5, 0.444], ["N", 0.1667, 0.8333, 0.444], ["N", 0.0, 0.0, 0.444], ["N", 0.1667, 0.3333, 0.444], ["N", 0.3333, 0.6667, 0.444], ["N", 0.3333, 0.1667, 0.444], ["N", 0.5, 0.5, 0.444], ["N", 0.6667, 0.8333, 0.444], ["N", 0.5, 0.0, 0.444], ["N", 0.6667, 0.3333, 0.444], ["N", 0.8333, 0.6667, 0.444], ["N", 0.8333, 0.1667, 0.444], ["Ga", 0.0, 0.5, 0.3997], ["Ga", 0.1667, 0.8333, 0.3997], ["Ga", 0.0, 0.0, 0.3997], ["Ga", 0.1667, 0.3333, 0.3997], ["Ga", 0.3333, 0.6667, 0.3997], ["Ga", 0.3333, 0.1667, 0.3997], ["Ga", 0.5, 0.5, 0.3997], ["Ga", 0.6667, 0.8333, 0.3997], ["Ga", 0.5, 0.0, 0.3997], ["Ga", 0.6667, 0.3333, 0.3997], ["Ga", 0.8333, 0.6667, 0.3997], ["Ga", 0.8333, 0.1667, 0.3997], ["N", 0.1667, 0.6667, 0.3852], ["N", 0.3333, 1.0, 0.3852], ["N", 0.1667, 0.1667, 0.3852], ["N", 0.3333, 0.5, 0.3852], ["N", 0.5, 0.8333, 0.3852], ["N", 0.5, 0.3333, 0.3852], ["N", 0.6667, 0.6667, 0.3852], ["N", 0.8333, 1.0, 0.3852], ["N", 0.6667, 0.1667, 0.3852], ["N", 0.8333, 0.5, 0.3852], ["N", 0.0, 0.8333, 0.3852], ["N", 1.0, 0.3333, 0.3852], ["H", 0.3333, 1.0, 0.3622], ["H", 0.1667, 0.1667, 0.3622], ["H", 0.3333, 0.5, 0.3622], ["H", 0.5, 0.8333, 0.3622], ["H", 0.6667, 0.6667, 0.3622], ["H", 0.6667, 0.1667, 0.3622], ["H", 0.8333, 0.5, 0.3622], ["H", 0.0, 0.8333, 0.3622], ["H", 1.0, 0.3333, 0.3622], ["Ga", 0.9963, 0.5084, 0.0007], ["Ga", 0.1671, 0.8464, 0.9977], ["Ga", 0.9963, 0.006, 0.0014], ["Ga", 0.1665, 0.3451, 0.9994], ["Ga", 0.3382, 0.6795, 0.9982], ["Ga", 0.3326, 0.1742, 0.9999], ["Ga", 0.5019, 0.5074, 0.9998], ["Ga", 0.6651, 0.8389, 0.9988], ["Ga", 0.5008, 0.0081, 0.9999], ["Ga", 0.6668, 0.3369, 0.0032], ["Ga", 0.8332, 0.6766, 0.9986], ["Ga", 0.8322, 0.1716, 0.0003], ["N", 0.167, 0.6766, 0.013], ["N", 0.3333, 0.0067, 0.0141], ["N", 0.1653, 0.1758, 0.0134], ["N", 0.3369, 0.5102, 0.0137], ["N", 0.5011, 0.8416, 0.0143], ["N", 0.5001, 0.3405, 0.0151], ["N", 0.667, 0.6732, 0.0143], ["N", 0.8298, 0.0044, 0.0154], ["N", 0.666, 0.1706, 0.0157], ["N", 0.8315, 0.5086, 0.0144], ["N", 1.0, 0.839, 0.0143], ["N", 0.9975, 0.3407, 0.0143], ["Ga", 0.1675, 0.6686, 0.0579], ["Ga", 0.3332, 0.0003, 0.0583], ["Ga", 0.1666, 0.1679, 0.0583], ["Ga", 0.3341, 0.5017, 0.0582], ["Ga", 0.5005, 0.8344, 0.0584], ["Ga", 0.4997, 0.3345, 0.059], ["Ga", 0.6672, 0.6677, 0.0584], ["Ga", 0.8322, 1.0, 0.059], ["Ga", 0.6665, 0.1662, 0.0593], ["Ga", 0.8336, 0.5017, 0.0589], ["Ga", 0.0003, 0.8336, 0.0585], ["Ga", 0.9996, 0.3339, 0.0586], ["N", 0.0, 0.5, 0.0732], ["N", 0.1667, 0.8333, 0.0732], ["N", 0.0, 0.0, 0.0732], ["N", 0.1667, 0.3333, 0.0732], ["N", 0.3333, 0.6667, 0.0732], ["N", 0.3333, 0.1667, 0.0732], ["N", 0.5, 0.5, 0.0732], ["N", 0.6667, 0.8333, 0.0732], ["N", 0.5, 0.0, 0.0732], ["N", 0.6667, 0.3333, 0.0732], ["N", 0.8333, 0.6667, 0.0732], ["N", 0.8333, 0.1667, 0.0732], ["Ga", 0.0, 0.5, 0.1175], ["Ga", 0.1667, 0.8333, 0.1175], ["Ga", 0.0, 0.0, 0.1175], ["Ga", 0.1667, 0.3333, 0.1175], ["Ga", 0.3333, 0.6667, 0.1175], ["Ga", 0.3333, 0.1667, 0.1175], ["Ga", 0.5, 0.5, 0.1175], ["Ga", 0.6667, 0.8333, 0.1175], ["Ga", 0.5, 0.0, 0.1175], ["Ga", 0.6667, 0.3333, 0.1175], ["Ga", 0.8333, 0.6667, 0.1175], ["Ga", 0.8333, 0.1667, 0.1175], ["N", 0.1667, 0.6667, 0.132], ["N", 0.3333, 1.0, 0.132], ["N", 0.1667, 0.1667, 0.132], ["N", 0.3333, 0.5, 0.132], ["N", 0.5, 0.8333, 0.132], ["N", 0.5, 0.3333, 0.132], ["N", 0.6667, 0.6667, 0.132], ["N", 0.8333, 1.0, 0.132], ["N", 0.6667, 0.1667, 0.132], ["N", 0.8333, 0.5, 0.132], ["N", 0.0, 0.8333, 0.132], ["N", 1.0, 0.3333, 0.132], ["Ga", 0.1667, 0.6667, 0.1763], ["Ga", 0.3333, 1.0, 0.1763], ["Ga", 0.1667, 0.1667, 0.1763], ["Ga", 0.3333, 0.5, 0.1763], ["Ga", 0.5, 0.8333, 0.1763], ["Ga", 0.5, 0.3333, 0.1763], ["Ga", 0.6667, 0.6667, 0.1763], ["Ga", 0.8333, 1.0, 0.1763], ["Ga", 0.6667, 0.1667, 0.1763], ["Ga", 0.8333, 0.5, 0.1763], ["Ga", 0.0, 0.8333, 0.1763], ["Ga", 1.0, 0.3333, 0.1763], ["N", 0.0, 0.5, 0.1907], ["N", 0.1667, 0.8333, 0.1907], ["N", 0.0, 0.0, 0.1907], ["N", 0.1667, 0.3333, 0.1907], ["N", 0.3333, 0.6667, 0.1907], ["N", 0.3333, 0.1667, 0.1907], ["N", 0.5, 0.5, 0.1907], ["N", 0.6667, 0.8333, 0.1907], ["N", 0.5, 0.0, 0.1907], ["N", 0.6667, 0.3333, 0.1907], ["N", 0.8333, 0.6667, 0.1907], ["N", 0.8333, 0.1667, 0.1907], ["Ga", 0.0, 0.5, 0.235], ["Ga", 0.1667, 0.8333, 0.235], ["Ga", 0.0, 0.0, 0.235], ["Ga", 0.1667, 0.3333, 0.235], ["Ga", 0.3333, 0.6667, 0.235], ["Ga", 0.3333, 0.1667, 0.235], ["Ga", 0.5, 0.5, 0.235], ["Ga", 0.6667, 0.8333, 0.235], ["Ga", 0.5, 0.0, 0.235], ["Ga", 0.6667, 0.3333, 0.235], ["Ga", 0.8333, 0.6667, 0.235], ["Ga", 0.8333, 0.1667, 0.235], ["N", 0.1667, 0.6667, 0.2495], ["N", 0.3333, 1.0, 0.2495], ["N", 0.1667, 0.1667, 0.2495], ["N", 0.3333, 0.5, 0.2495], ["N", 0.5, 0.8333, 0.2495], ["N", 0.5, 0.3333, 0.2495], ["N", 0.6667, 0.6667, 0.2495], ["N", 0.8333, 1.0, 0.2495], ["N", 0.6667, 0.1667, 0.2495], ["N", 0.8333, 0.5, 0.2495], ["N", 0.0, 0.8333, 0.2495], ["N", 1.0, 0.3333, 0.2495], ["H", 0.3333, 1.0, 0.2726], ["H", 0.1667, 0.1667, 0.2726], ["H", 0.3333, 0.5, 0.2726], ["H", 0.5, 0.8333, 0.2726], ["H", 0.6667, 0.6667, 0.2726], ["H", 0.6667, 0.1667, 0.2726], ["H", 0.8333, 0.5, 0.2726], ["H", 0.0, 0.8333, 0.2726], ["H", 1.0, 0.3333, 0.2726], ["Ti", 0.4808, 0.2384, 0.7013], ["Ti", 0.2725, 0.205, 0.7594], ["O", 0.5601, 0.3786, 0.851], ["N", 0.7994, 0.8181, 0.7258], ["Al", 0.6779, 0.0815, 0.8417], ["Ti", 0.7323, 0.7276, 0.7671], ["O", 0.1646, 0.7374, 0.8512], ["O", 0.5042, 0.0214, 0.9571], ["N", 0.0111, 0.5202, 0.6787], ["N", 0.1487, 0.8283, 0.6747], ["Ti", 0.3169, 0.0525, 0.9292], ["N", 0.6936, 0.572, 0.7926], ["N", 0.8369, 0.6926, 0.9543], ["O", 0.6861, 0.4867, 0.9126], ["O", 0.9635, 0.6323, 0.7234], ["O", 0.935, 0.097, 0.7305], ["Ti", 0.1514, 0.9747, 0.6957], ["N", 0.8088, 0.7552, 0.8466], ["O", 0.1651, 0.4014, 0.9598], ["Ti", 0.0116, 0.27, 0.7077], ["O", 0.4725, 0.0028, 0.8315], ["N", 0.8912, 0.94, 0.9064], ["O", 0.5375, 0.9862, 0.6742], ["O", 0.4117, 0.3776, 0.7862], ["Ti", 0.1658, 0.5469, 0.9433], ["Ti", 0.6597, 0.6486, 0.7001], ["O", 0.5676, 0.7403, 0.7708], ["Ti", 0.7946, 0.3046, 0.7714], ["Ti", 0.5579, 0.7351, 0.8682], ["Ti", 0.0254, 0.2789, 0.8268], ["Ti", 0.6909, 0.5727, 0.8349], ["O", 0.9832, 0.3217, 0.7889], ["O", 0.6457, 0.9397, 0.7209], ["Ti", 0.3401, 0.8374, 0.8159], ["O", 0.4097, 0.7296, 0.8893], ["Al", 0.6587, 0.6688, 0.9383], ["N", 0.4416, 0.6315, 0.718], ["Ti", 0.662, 0.9721, 0.7715], ["O", 0.1201, 0.5343, 0.9028], ["N", 0.11, 0.1207, 0.7863], ["N", 0.6673, 0.2999, 0.6834], ["N", 0.0887, 0.444, 0.8498], ["O", 0.1646, 0.041, 0.9072], ["Ti", 0.5254, 0.3369, 0.9413], ["Ti", 0.8636, 0.4538, 0.707], ["O", 0.5315, 0.5097, 0.9569], ["N", 0.8108, 0.9283, 0.7873], ["O", 0.2264, 0.344, 0.8274], ["O", 0.7163, 0.1094, 0.8016], ["Al", 0.1026, 0.4445, 0.7602], ["O", 0.0349, 0.2449, 0.9017], ["O", 0.4988, 0.2078, 0.9114], ["O", 0.9931, 0.979, 0.6774], ["N", 0.8316, 0.5314, 0.8555], ["O", 0.1754, 0.6171, 0.7432], ["Ti", 0.0361, 0.6944, 0.7638], ["Ti", 0.3323, 0.4282, 0.708], ["O", 0.7075, 0.1421, 0.7478], ["Ti", 0.6669, 0.1174, 0.7024], ["O", 0.069, 0.8862, 0.8323], ["O", 0.8134, 0.3385, 0.906], ["N", 0.3308, 0.7069, 0.955], ["Ti", 0.5902, 0.4183, 0.7669], ["Ti", 0.6809, 0.1684, 0.9351], ["Ti", 0.2225, 0.6268, 0.8651], ["O", 0.6438, 0.5674, 0.7374], ["O", 0.6367, 0.2059, 0.858], ["Ti", 0.8745, 0.5754, 0.9297], ["O", 0.6549, 0.8044, 0.6747], ["Ti", 0.8205, 0.9557, 0.7016], ["N", 0.4547, 0.8844, 0.7774], ["Ti", 0.5089, 0.207, 0.8299], ["Ti", 0.3871, 0.6952, 0.754], ["O", 0.1495, 0.0733, 0.7315], ["Ti", 0.7956, 0.986, 0.9382], ["Ti", 0.0365, 0.0889, 0.8889], ["O", 0.3132, 0.6964, 0.6724], ["O", 0.6676, 0.3229, 0.9605], ["Ti", 0.9983, 0.8764, 0.9323], ["N", 0.8362, 0.1542, 0.6814], ["O", 0.6201, 0.6895, 0.8999], ["O", 0.8636, 0.2134, 0.853], ["O", 0.1638, 0.9049, 0.9566], ["N", 0.9382, 0.3641, 0.7319], ["N", 0.6552, 0.8238, 0.9554], ["N", 0.1757, 0.3429, 0.6808], ["Ti", 0.4776, 0.7958, 0.6948], ["O", 0.9481, 0.8034, 0.7689], ["O", 0.5162, 0.5878, 0.8402], ["Ti", 0.1476, 0.6911, 0.7007], ["O", 0.4934, 0.4865, 0.6775], ["O", 0.9416, 0.5278, 0.7798], ["O", 0.3437, 0.9107, 0.9111], ["O", 0.472, 0.0954, 0.7221], ["O", 0.1768, 0.8646, 0.7302], ["O", 0.3279, 0.1452, 0.8371], ["Ti", 0.3462, 0.9508, 0.7531], ["Ti", 0.3672, 0.4874, 0.8108], ["N", 0.9757, 0.7239, 0.904], ["N", 0.8077, 0.1538, 0.9577], ["O", 0.2795, 0.5399, 0.7815], ["O", 0.6511, 0.0102, 0.9127], ["O", 0.6776, 0.9182, 0.8482], ["N", 0.0023, 0.0842, 0.8453], ["O", 0.1804, 0.3552, 0.7386], ["O", 0.9605, 0.9925, 0.9603], ["O", 0.3735, 0.8242, 0.7231], ["O", 0.7802, 0.6286, 0.6764], ["Al", 0.8331, 0.922, 0.8313], ["O", 0.3155, 0.1314, 0.6765], ["Ti", 0.452, 0.8563, 0.9284], ["Ti", 0.6962, 0.384, 0.8782], ["Ti", 0.9731, 0.3517, 0.8841], ["O", 0.6209, 0.2917, 0.7949], ["O", 0.3499, 0.102, 0.7725], ["O", 0.7144, 0.3799, 0.7438], ["Ti", 0.1467, 0.066, 0.8245], ["Ti", 0.976, 0.99, 0.7608], ["N", 0.4162, 0.324, 0.7285], ["Ti", 0.9661, 0.7275, 0.86], ["N", 0.3594, 0.1976, 0.9578], ["O", 0.9987, 0.5401, 0.9576], ["O", 0.3586, 0.6906, 0.8319], ["O", 0.2072, 0.819, 0.7867]]}, "structure_after_r2scan": {"lattice_angstrom": [[9.567, 5.524, 0.0], [-9.567, 5.524, 0.0], [0.0, 0.0, 44.205]], "sites_fractional": [["Ga", 0.0029, 0.4964, 0.6363], ["Ga", 0.1649, 0.8251, 0.6331], ["Ga", 0.0001, 0.9927, 0.6343], ["Ga", 0.1688, 0.3307, 0.638], ["Ga", 0.328, 0.6612, 0.6321], ["Ga", 0.3319, 0.1576, 0.6336], ["Ga", 0.4992, 0.4929, 0.6352], ["Ga", 0.6659, 0.8241, 0.6321], ["Ga", 0.5048, 0.9943, 0.6336], ["Ga", 0.6713, 0.3252, 0.6392], ["Ga", 0.8306, 0.6569, 0.635], ["Ga", 0.8367, 0.1629, 0.6375], ["N", 0.1632, 0.6602, 0.6183], ["N", 0.3361, 0.9935, 0.6199], ["N", 0.1667, 0.1622, 0.6211], ["N", 0.3338, 0.4951, 0.6207], ["N", 0.5002, 0.8263, 0.6191], ["N", 0.5024, 0.3258, 0.6221], ["N", 0.6651, 0.6575, 0.6195], ["N", 0.8338, 0.9951, 0.6211], ["N", 0.6712, 0.163, 0.6208], ["N", 0.8323, 0.4914, 0.6214], ["N", 0.996, 0.8254, 0.6199], ["N", 0.002, 0.3283, 0.6215], ["Ga", 0.1654, 0.6653, 0.5752], ["Ga", 0.3339, 0.9991, 0.5758], ["Ga", 0.1665, 0.167, 0.5765], ["Ga", 0.3331, 0.4986, 0.5764], ["Ga", 0.4999, 0.8327, 0.5753], ["Ga", 0.5015, 0.3326, 0.577], ["Ga", 0.6665, 0.665, 0.5757], ["Ga", 0.8338, 0.0007, 0.5763], ["Ga", 0.6682, 0.1675, 0.5767], ["Ga", 0.8331, 0.4982, 0.577], ["Ga", 0.9988, 0.832, 0.5759], ["Ga", 0.0004, 0.3329, 0.5772], ["N", 0.0, 0.5, 0.5615], ["N", 0.1667, 0.8333, 0.5615], ["N", 0.0, 0.0, 0.5615], ["N", 0.1667, 0.3333, 0.5615], ["N", 0.3333, 0.6667, 0.5615], ["N", 0.3333, 0.1667, 0.5615], ["N", 0.5, 0.5, 0.5615], ["N", 0.6667, 0.8333, 0.5615], ["N", 0.5, 0.0, 0.5615], ["N", 0.6667, 0.3333, 0.5615], ["N", 0.8333, 0.6667, 0.5615], ["N", 0.8333, 0.1667, 0.5615], ["Ga", 0.0, 0.5, 0.5172], ["Ga", 0.1667, 0.8333, 0.5172], ["Ga", 0.0, 0.0, 0.5172], ["Ga", 0.1667, 0.3333, 0.5172], ["Ga", 0.3333, 0.6667, 0.5172], ["Ga", 0.3333, 0.1667, 0.5172], ["Ga", 0.5, 0.5, 0.5172], ["Ga", 0.6667, 0.8333, 0.5172], ["Ga", 0.5, 0.0, 0.5172], ["Ga", 0.6667, 0.3333, 0.5172], ["Ga", 0.8333, 0.6667, 0.5172], ["Ga", 0.8333, 0.1667, 0.5172], ["N", 0.1667, 0.6667, 0.5027], ["N", 0.3333, 1.0, 0.5027], ["N", 0.1667, 0.1667, 0.5027], ["N", 0.3333, 0.5, 0.5027], ["N", 0.5, 0.8333, 0.5027], ["N", 0.5, 0.3333, 0.5027], ["N", 0.6667, 0.6667, 0.5027], ["N", 0.8333, 1.0, 0.5027], ["N", 0.6667, 0.1667, 0.5027], ["N", 0.8333, 0.5, 0.5027], ["N", 0.0, 0.8333, 0.5027], ["N", 1.0, 0.3333, 0.5027], ["Ga", 0.1667, 0.6667, 0.4585], ["Ga", 0.3333, 1.0, 0.4585], ["Ga", 0.1667, 0.1667, 0.4585], ["Ga", 0.3333, 0.5, 0.4585], ["Ga", 0.5, 0.8333, 0.4585], ["Ga", 0.5, 0.3333, 0.4585], ["Ga", 0.6667, 0.6667, 0.4585], ["Ga", 0.8333, 1.0, 0.4585], ["Ga", 0.6667, 0.1667, 0.4585], ["Ga", 0.8333, 0.5, 0.4585], ["Ga", 0.0, 0.8333, 0.4585], ["Ga", 1.0, 0.3333, 0.4585], ["N", 0.0, 0.5, 0.444], ["N", 0.1667, 0.8333, 0.444], ["N", 0.0, 0.0, 0.444], ["N", 0.1667, 0.3333, 0.444], ["N", 0.3333, 0.6667, 0.444], ["N", 0.3333, 0.1667, 0.444], ["N", 0.5, 0.5, 0.444], ["N", 0.6667, 0.8333, 0.444], ["N", 0.5, 0.0, 0.444], ["N", 0.6667, 0.3333, 0.444], ["N", 0.8333, 0.6667, 0.444], ["N", 0.8333, 0.1667, 0.444], ["Ga", 0.0, 0.5, 0.3997], ["Ga", 0.1667, 0.8333, 0.3997], ["Ga", 0.0, 0.0, 0.3997], ["Ga", 0.1667, 0.3333, 0.3997], ["Ga", 0.3333, 0.6667, 0.3997], ["Ga", 0.3333, 0.1667, 0.3997], ["Ga", 0.5, 0.5, 0.3997], ["Ga", 0.6667, 0.8333, 0.3997], ["Ga", 0.5, 0.0, 0.3997], ["Ga", 0.6667, 0.3333, 0.3997], ["Ga", 0.8333, 0.6667, 0.3997], ["Ga", 0.8333, 0.1667, 0.3997], ["N", 0.1667, 0.6667, 0.3852], ["N", 0.3333, 1.0, 0.3852], ["N", 0.1667, 0.1667, 0.3852], ["N", 0.3333, 0.5, 0.3852], ["N", 0.5, 0.8333, 0.3852], ["N", 0.5, 0.3333, 0.3852], ["N", 0.6667, 0.6667, 0.3852], ["N", 0.8333, 1.0, 0.3852], ["N", 0.6667, 0.1667, 0.3852], ["N", 0.8333, 0.5, 0.3852], ["N", 0.0, 0.8333, 0.3852], ["N", 1.0, 0.3333, 0.3852], ["H", 0.3333, 1.0, 0.3622], ["H", 0.1667, 0.1667, 0.3622], ["H", 0.3333, 0.5, 0.3622], ["H", 0.5, 0.8333, 0.3622], ["H", 0.6667, 0.6667, 0.3622], ["H", 0.6667, 0.1667, 0.3622], ["H", 0.8333, 0.5, 0.3622], ["H", 0.0, 0.8333, 0.3622], ["H", 1.0, 0.3333, 0.3622], ["Ga", 0.9973, 0.508, 0.0006], ["Ga", 0.1676, 0.8459, 0.9976], ["Ga", 0.9963, 0.0052, 0.0012], ["Ga", 0.167, 0.3449, 0.9993], ["Ga", 0.3381, 0.6783, 0.9982], ["Ga", 0.3334, 0.1737, 0.9996], ["Ga", 0.5031, 0.5061, 0.9997], ["Ga", 0.6652, 0.8374, 0.9988], ["Ga", 0.5012, 0.0067, 0.9998], ["Ga", 0.6669, 0.3355, 0.0029], ["Ga", 0.8342, 0.6758, 0.9982], ["Ga", 0.8329, 0.1707, 0.0003], ["N", 0.1674, 0.6761, 0.0131], ["N", 0.334, 0.0061, 0.014], ["N", 0.1656, 0.1752, 0.0133], ["N", 0.3378, 0.5094, 0.0136], ["N", 0.5014, 0.8406, 0.0143], ["N", 0.501, 0.3397, 0.0151], ["N", 0.6682, 0.6723, 0.0142], ["N", 0.83, 0.0035, 0.0154], ["N", 0.6665, 0.1697, 0.0156], ["N", 0.832, 0.5077, 0.0142], ["N", 0.0006, 0.8387, 0.0142], ["N", 0.9981, 0.3406, 0.0144], ["Ga", 0.1675, 0.6688, 0.0578], ["Ga", 0.3333, 0.0002, 0.0582], ["Ga", 0.1666, 0.168, 0.0582], ["Ga", 0.3344, 0.5017, 0.0581], ["Ga", 0.5004, 0.8342, 0.0583], ["Ga", 0.4998, 0.3343, 0.059], ["Ga", 0.6672, 0.6676, 0.0583], ["Ga", 0.8322, 0.9999, 0.0589], ["Ga", 0.6665, 0.1661, 0.0592], ["Ga", 0.8336, 0.5018, 0.0587], ["Ga", 0.0002, 0.8334, 0.0583], ["Ga", 0.9995, 0.3339, 0.0586], ["N", 0.0, 0.5, 0.0732], ["N", 0.1667, 0.8333, 0.0732], ["N", 0.0, 0.0, 0.0732], ["N", 0.1667, 0.3333, 0.0732], ["N", 0.3333, 0.6667, 0.0732], ["N", 0.3333, 0.1667, 0.0732], ["N", 0.5, 0.5, 0.0732], ["N", 0.6667, 0.8333, 0.0732], ["N", 0.5, 0.0, 0.0732], ["N", 0.6667, 0.3333, 0.0732], ["N", 0.8333, 0.6667, 0.0732], ["N", 0.8333, 0.1667, 0.0732], ["Ga", 0.0, 0.5, 0.1175], ["Ga", 0.1667, 0.8333, 0.1175], ["Ga", 0.0, 0.0, 0.1175], ["Ga", 0.1667, 0.3333, 0.1175], ["Ga", 0.3333, 0.6667, 0.1175], ["Ga", 0.3333, 0.1667, 0.1175], ["Ga", 0.5, 0.5, 0.1175], ["Ga", 0.6667, 0.8333, 0.1175], ["Ga", 0.5, 0.0, 0.1175], ["Ga", 0.6667, 0.3333, 0.1175], ["Ga", 0.8333, 0.6667, 0.1175], ["Ga", 0.8333, 0.1667, 0.1175], ["N", 0.1667, 0.6667, 0.132], ["N", 0.3333, 1.0, 0.132], ["N", 0.1667, 0.1667, 0.132], ["N", 0.3333, 0.5, 0.132], ["N", 0.5, 0.8333, 0.132], ["N", 0.5, 0.3333, 0.132], ["N", 0.6667, 0.6667, 0.132], ["N", 0.8333, 1.0, 0.132], ["N", 0.6667, 0.1667, 0.132], ["N", 0.8333, 0.5, 0.132], ["N", 0.0, 0.8333, 0.132], ["N", 1.0, 0.3333, 0.132], ["Ga", 0.1667, 0.6667, 0.1763], ["Ga", 0.3333, 1.0, 0.1763], ["Ga", 0.1667, 0.1667, 0.1763], ["Ga", 0.3333, 0.5, 0.1763], ["Ga", 0.5, 0.8333, 0.1763], ["Ga", 0.5, 0.3333, 0.1763], ["Ga", 0.6667, 0.6667, 0.1763], ["Ga", 0.8333, 1.0, 0.1763], ["Ga", 0.6667, 0.1667, 0.1763], ["Ga", 0.8333, 0.5, 0.1763], ["Ga", 0.0, 0.8333, 0.1763], ["Ga", 1.0, 0.3333, 0.1763], ["N", 0.0, 0.5, 0.1907], ["N", 0.1667, 0.8333, 0.1907], ["N", 0.0, 0.0, 0.1907], ["N", 0.1667, 0.3333, 0.1907], ["N", 0.3333, 0.6667, 0.1907], ["N", 0.3333, 0.1667, 0.1907], ["N", 0.5, 0.5, 0.1907], ["N", 0.6667, 0.8333, 0.1907], ["N", 0.5, 0.0, 0.1907], ["N", 0.6667, 0.3333, 0.1907], ["N", 0.8333, 0.6667, 0.1907], ["N", 0.8333, 0.1667, 0.1907], ["Ga", 0.0, 0.5, 0.235], ["Ga", 0.1667, 0.8333, 0.235], ["Ga", 0.0, 0.0, 0.235], ["Ga", 0.1667, 0.3333, 0.235], ["Ga", 0.3333, 0.6667, 0.235], ["Ga", 0.3333, 0.1667, 0.235], ["Ga", 0.5, 0.5, 0.235], ["Ga", 0.6667, 0.8333, 0.235], ["Ga", 0.5, 0.0, 0.235], ["Ga", 0.6667, 0.3333, 0.235], ["Ga", 0.8333, 0.6667, 0.235], ["Ga", 0.8333, 0.1667, 0.235], ["N", 0.1667, 0.6667, 0.2495], ["N", 0.3333, 1.0, 0.2495], ["N", 0.1667, 0.1667, 0.2495], ["N", 0.3333, 0.5, 0.2495], ["N", 0.5, 0.8333, 0.2495], ["N", 0.5, 0.3333, 0.2495], ["N", 0.6667, 0.6667, 0.2495], ["N", 0.8333, 1.0, 0.2495], ["N", 0.6667, 0.1667, 0.2495], ["N", 0.8333, 0.5, 0.2495], ["N", 0.0, 0.8333, 0.2495], ["N", 1.0, 0.3333, 0.2495], ["H", 0.3333, 1.0, 0.2726], ["H", 0.1667, 0.1667, 0.2726], ["H", 0.3333, 0.5, 0.2726], ["H", 0.5, 0.8333, 0.2726], ["H", 0.6667, 0.6667, 0.2726], ["H", 0.6667, 0.1667, 0.2726], ["H", 0.8333, 0.5, 0.2726], ["H", 0.0, 0.8333, 0.2726], ["H", 1.0, 0.3333, 0.2726], ["Ti", 0.4858, 0.2322, 0.701], ["Ti", 0.2819, 0.1994, 0.7596], ["O", 0.5661, 0.3769, 0.8509], ["N", 0.8075, 0.8158, 0.7252], ["Al", 0.6858, 0.0809, 0.8407], ["Ti", 0.7441, 0.726, 0.767], ["O", 0.1607, 0.7276, 0.8523], ["O", 0.5072, 0.0173, 0.9573], ["N", 0.0173, 0.5131, 0.6788], ["N", 0.1548, 0.8234, 0.6753], ["Ti", 0.3166, 0.0488, 0.9288], ["N", 0.6957, 0.5687, 0.7926], ["N", 0.839, 0.6924, 0.9539], ["O", 0.689, 0.4823, 0.9125], ["O", 0.972, 0.6271, 0.7234], ["O", 0.9437, 0.0934, 0.73], ["Ti", 0.1565, 0.9709, 0.6958], ["N", 0.8173, 0.7526, 0.8463], ["O", 0.1633, 0.4005, 0.96], ["Ti", 0.0189, 0.2667, 0.7074], ["O", 0.4838, 0.004, 0.8311], ["N", 0.8928, 0.9375, 0.9062], ["O", 0.5425, 0.9814, 0.6743], ["O", 0.4201, 0.3652, 0.7869], ["Ti", 0.1656, 0.5459, 0.9429], ["Ti", 0.6685, 0.6449, 0.7], ["O", 0.581, 0.7443, 0.7699], ["Ti", 0.805, 0.2995, 0.7719], ["Ti", 0.5602, 0.7335, 0.868], ["Ti", 0.035, 0.2758, 0.827], ["Ti", 0.6966, 0.5706, 0.8348], ["O", 0.9952, 0.3222, 0.7889], ["O", 0.6528, 0.937, 0.7209], ["Ti", 0.3517, 0.8381, 0.8152], ["O", 0.4135, 0.7267, 0.8901], ["Al", 0.6595, 0.6664, 0.9382], ["N", 0.4478, 0.6264, 0.7184], ["Ti", 0.6708, 0.969, 0.7706], ["O", 0.1208, 0.5305, 0.9025], ["N", 0.1193, 0.1187, 0.7862], ["N", 0.6722, 0.2952, 0.6835], ["N", 0.0968, 0.439, 0.8502], ["O", 0.167, 0.0404, 0.907], ["Ti", 0.5262, 0.3329, 0.9406], ["Ti", 0.8712, 0.4484, 0.7079], ["O", 0.535, 0.507, 0.9571], ["N", 0.8202, 0.9275, 0.7871], ["O", 0.2352, 0.3368, 0.8279], ["O", 0.7278, 0.1099, 0.8008], ["Al", 0.1164, 0.4407, 0.7603], ["O", 0.0344, 0.2399, 0.9026], ["O", 0.498, 0.2025, 0.9112], ["O", 0.0009, 0.9778, 0.6772], ["N", 0.839, 0.5281, 0.8557], ["O", 0.1847, 0.6148, 0.7447], ["Ti", 0.0458, 0.6916, 0.764], ["Ti", 0.3402, 0.424, 0.708], ["O", 0.7174, 0.1405, 0.7474], ["Ti", 0.6731, 0.1139, 0.7025], ["O", 0.0782, 0.8849, 0.8328], ["O", 0.8153, 0.3329, 0.906], ["N", 0.3308, 0.7055, 0.9553], ["Ti", 0.6011, 0.4149, 0.7663], ["Ti", 0.6834, 0.1655, 0.9351], ["Ti", 0.2264, 0.6223, 0.865], ["O", 0.6542, 0.5643, 0.7372], ["O", 0.6449, 0.2061, 0.857], ["Ti", 0.8762, 0.5741, 0.929], ["O", 0.6604, 0.8007, 0.6748], ["Ti", 0.8272, 0.9525, 0.7012], ["N", 0.4643, 0.883, 0.7777], ["Ti", 0.5143, 0.2038, 0.8289], ["Ti", 0.3973, 0.6914, 0.7544], ["O", 0.158, 0.0672, 0.7317], ["Ti", 0.7962, 0.9829, 0.9377], ["Ti", 0.0388, 0.0867, 0.8888], ["O", 0.318, 0.6914, 0.673], ["O", 0.667, 0.3183, 0.9606], ["Ti", 0.9987, 0.8738, 0.9327], ["N", 0.8428, 0.1522, 0.6815], ["O", 0.6246, 0.6877, 0.8997], ["O", 0.8707, 0.2109, 0.8527], ["O", 0.1646, 0.9033, 0.9565], ["N", 0.9499, 0.3621, 0.7325], ["N", 0.6563, 0.8213, 0.9556], ["N", 0.1829, 0.3391, 0.6808], ["Ti", 0.4835, 0.7917, 0.6952], ["O", 0.9547, 0.7997, 0.769], ["O", 0.5225, 0.5858, 0.8405], ["Ti", 0.1519, 0.6849, 0.7006], ["O", 0.4993, 0.4846, 0.6776], ["O", 0.9473, 0.5282, 0.7807], ["O", 0.3443, 0.9076, 0.9114], ["O", 0.4801, 0.0925, 0.7224], ["O", 0.1851, 0.8592, 0.7304], ["O", 0.3353, 0.1417, 0.8385], ["Ti", 0.3532, 0.9463, 0.7531], ["Ti", 0.378, 0.4767, 0.8108], ["N", 0.9813, 0.7246, 0.9043], ["N", 0.8099, 0.1516, 0.9578], ["O", 0.2936, 0.5347, 0.7819], ["O", 0.6538, 0.0078, 0.9128], ["O", 0.6845, 0.9165, 0.848], ["N", 0.0081, 0.0806, 0.8451], ["O", 0.19, 0.3502, 0.7385], ["O", 0.9595, 0.99, 0.9604], ["O", 0.3844, 0.8215, 0.7239], ["O", 0.7884, 0.627, 0.6762], ["Al", 0.8391, 0.9186, 0.8308], ["O", 0.3195, 0.1274, 0.6765], ["Ti", 0.4536, 0.8536, 0.9283], ["Ti", 0.7006, 0.381, 0.8775], ["Ti", 0.9746, 0.3459, 0.884], ["O", 0.6329, 0.2916, 0.7947], ["O", 0.3604, 0.0979, 0.7733], ["O", 0.7267, 0.3777, 0.7439], ["Ti", 0.1556, 0.0633, 0.8247], ["Ti", 0.9844, 0.9885, 0.7607], ["N", 0.4249, 0.3195, 0.7287], ["Ti", 0.9734, 0.7237, 0.8601], ["N", 0.3616, 0.1957, 0.9578], ["O", 1.0, 0.541, 0.9577], ["O", 0.3679, 0.6951, 0.8331], ["O", 0.2154, 0.8177, 0.7871]]}, "definitions": "The barrier for holes is the channel's valence edge less the insulator's, and that for electrons is the insulator's conduction edge less the channel's. By our own rule, the glass's valence edge passes over one filled level for every 20 anions, which in oxides usually puts it 0.2 to 0.7 eV under the highest, and with nitrogen can put it further. Its conduction edge passes over up to as many empty levels that are spread over fewer than ten atoms.", "run_times": ["r²SCAN and HSE06 on the channel's crystal (4 atoms): 11 s on 16 vCPUs (Intel Xeon).", "melt, quench and vibrations of the glass with PET-MAD, 6 runs (108 atoms): 963 to 1,600 s each on 4 vCPUs (AMD EPYC, Intel Xeon).", "r²SCAN relaxation of the glass in the DFT code, 6 runs (108 atoms): 218 to 569 s each on 16 vCPUs (Intel Xeon).", "levels of the glass in the DFT code, once with HSE06 and twice with dielectric-dependent PBE0, 6 runs (108 atoms): 482 to 728 s each on 16 vCPUs (Intel Xeon).", "melt and quench of the insulator on the channel with PET-MAD, 10 runs (292 atoms): 790 to 1,456 s each on 16 vCPUs (AMD EPYC, Intel Xeon).", "r²SCAN relaxation of the stack in the DFT code, 10 runs (382 atoms): 451 to 1,203 s each on 16 vCPUs (Intel Xeon)."]}